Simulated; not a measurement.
{"formula": "TiSnTe2", "space_group": "R-3m", "property": "magnetic ground state among collinear orders", "method": {"name": "r²SCAN+rVV10", "program": "dft", "known_error": "On metals with no moment on V to Ni or in an f shell in our tests, it told rightly whether a magnet has a net moment or is an antiferromagnet in 4 of 7, gave moments to 7 of 18 that have no magnetic order, and made weak magnets' moments several times too large. Its competing phases and elements may have used any of our builds. Put on one zero, their energies agreed within 0.13 meV per atom in nine of ten, but about one magnetic run in fifty ended in another state."}, "notes": ["The moments are spins alone, and a site's is that within a sphere whose radius is about 0.4 of its atom's shortest bond.", "The values with spin–orbit coupling rest on a further run, with no atom moved and the spins started along c. All the others leave it out."], "caution": "Some of these results are doubtful; see the notes after them.", "structure": {"cell": {"a": 3.678, "c": 29.234}, "sites": [["Ti", "3a", 0, 0, 0], ["Sn", "3b", 0, 0, 0.5], ["Te", "6c", 0, 0, 0.3925]], "relaxed_in": "r²SCAN+rVV10", "starting_structure": "a calculated one from the Alexandria database"}, "values": {"magnetic_order": "antiferromagnetic", "kind_of_order_is_decided_in_this_method": false, "net_moment_μB_per_formula_unit": 0.0, "site_moments_μB": {"Ti": [0.4, -0.4], "Te": [0.03, -0.03]}, "with_spin_orbit": {"sizes_of_spin_moments_μB": {"Ti": 0.37}}, "without_it_on_the_same_k_points": {"sizes_of_spin_moments_μB": {"Ti": 0.39}}, "list_of_orders": [{"order": "the ground state's order (spins opposed in all of the Ti–Ti pairs at 9.97 Å)", "energy_meV_per_magnetic_atom": -1.9}, {"order": "parallel spins (0.2 μB on Ti)", "energy_meV_per_magnetic_atom": 0}, {"order": "no moments", "energy_meV_per_magnetic_atom": 2.1}]}, "ground_state": {"method": "r²SCAN+rVV10", "program": "dft", "energy_above_hull_meV_per_atom": 140}, "notes_on_the_results": {"notes": ["By their coarse meshes of k-points, the list's energies can be several meV off.", "The magnetic order is undecided, since the lowest states are too close to rank with confidence. The values are for one of them. Spins are parallel out to 9.73 Å, and opposed in all of the Ti–Ti pairs at 9.97 Å and in all at 10.63 Å. The spins form alternating (001) layers, 9.7 Å apart. DFT often gives a metal weak moments that the real one lacks, so this one's may not be real.", "This is the lowest state found from ten collinear starts. The list's distances and energies, per Ti, are from rougher runs with fewer k-points, on the structure relaxed from parallel spins. With the full k-points, and relaxed only where that promised a gain, this state lies 0.6 meV per Ti below the state without moments. Relaxing this order promised next to no gain, so its structure is the one to which the parallel start relaxed."]}}